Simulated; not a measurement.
{"formula": "Cr2P", "space_group": "P-62m", "property": "magnetocrystalline anisotropy and orbital moments", "method": {"name": "r²SCAN with spin–orbit coupling, in the projected form, by second variation, summed by tetrahedra, without the spins' canting", "program": "dft", "known_error": "On 20 ferromagnetic metals in our tests, given their measured structures and orders, it had the measured easy direction for 16 and the anisotropy constant within a factor of two for 10, but another order can reverse its sign. r²SCAN has no unique form for spins that can tilt. On 60 random magnets with small cells, in the DFT code but with smearing, older PAW data and coarser k-meshes, the spin–orbit part in its multicollinear form, which we trust less, differed from the projected form's by a median of 21%, and had the other sign for 6."}, "notes": ["These values belong to the calculated collinear order, which may well not be the real one, and another order would have others.", "The anisotropy field is 2K/M, the magnetic hardness is √(K/μ₀M²), and the bound on the energy product is for a coercivity as large as that field.", "The anisotropy is for 0 K, and includes the dipolar energy. We haven't tested the orbital moments against measurements.", "The remaining notes are on the crystal's structure and ground state.", "r²SCAN can give a metal moments that are too large, or that the real one lacks, and can choose the wrong order.", "r²SCAN's large moments on Cr made several metals' volumes over 5% too large in our tests."], "caution": "The crystal's structure or ground state is in some doubt; see the notes after the results.", "structure": {"cell": {"a": 6.233, "c": 3.529}, "sites": [["Cr", "3f", 0.3976, 0, 0], ["Cr", "3g", 0.7491, 0, 0.5], ["P", "1a", 0, 0, 0], ["P", "2d", "1/3", "2/3", 0.5]], "relaxed_in": "r²SCAN", "starting_structure": "a measured one from the Crystallography Open Database"}, "values": {"anisotropy_constant_MJ_per_m3": 0.52, "anisotropy_energy_meV_per_magnetic_atom": 0.064, "easy_axis": "c", "direction_is_clear_of_the_k_point_error": true, "anisotropy_field_T": 4.5, "magnetic_hardness_parameter": 2.77, "bound_on_the_energy_product_kJ_per_m3": 17, "spin_magnetisation_T": 0.29, "orbital_moments_μB": {"spins along c": {"Cr1": -0.012, "Cr2": -0.005}, "spins along [110]": {"Cr1": -0.013, "Cr2": -0.005}}}, "ground_state": {"method": "r²SCAN", "program": "dft", "energy_above_hull_meV_per_atom": 0, "magnetic_order": "ferrimagnetic"}, "notes_on_the_results": {"notes": ["In the calculated order, spins are parallel out to 2.71 Å, and opposed in all of the Cr1–Cr2 pairs at 2.80 Å and in all at 2.81 Å. An element's sites are numbered as they come in the structure. The real crystal's pattern can be another.", "Spin–orbit coupling is added to the collinear state by second variation. In r²SCAN the spin moments within atomic spheres are Cr1 3.07, Cr2 −2.09, P1 0.05, P2 −0.04 μB.", "The easiest direction is c. Spins along [110] cost 0.064 meV per magnetic atom more, and along [1 −1 0], the hardest, 0.065. The barrier between the first two is K = 0.52 MJ/m³, to within about 0.02 from the k-points and how they are summed.", "In meV per magnetic atom, the energy along [110] less that along c is made of +0.076 from spin–orbit coupling in second variation with smearing, +0.003 from removing the smearing and −0.016 from the dipolar fields between the atoms (without a sample's shape). Half the change in each element's spin–orbit energy is Cr +0.074, P +0.002. That splits what two elements cause together equally between them, and would add up to the first part if second order were exact.", "Orbital moments are means over a site's atoms, projected on orthogonalised (Löwdin) atomic orbitals, in second variation, and positive where parallel to the atom's spin.", "The dipolar part is summed over the spin density of the run without spin–orbit coupling. It leaves out each atom's field on itself, taking an atom to be all the points that lie nearest to it. With touching spheres as the atoms, it would be −0.015 meV per magnetic atom, in place of −0.016.", "In its projected form, r²SCAN sees the spin density only along the direction that is being tested, so a tilt of the spins away from that direction has no exchange field. Symmetry lets the spins cant when they lie along some of these directions. The projected form leaves out the energy of that canting, which can exceed the whole anisotropy, and reverse its sign.", "The finest k-mesh has 1,728 points. The directions' energies are summed on it by tetrahedra, which have no smearing but converge more slowly with the k-mesh. The density, the spin and orbital moments and the elements' shares have a Gaussian smearing of 0.1 eV. The PAW data and the cutoff, of 528 eV, are the defaults of the DFT code.", "The remaining notes are on the crystal's structure and ground state.", "The crystal's relaxation moved far from the starting structure.", "Its volume ends 9% larger than in the measured structure from which it began, which is beyond the usual error.", "The crystal's relaxation began in space group Imm2 with 18 atoms in the primitive cell, and ended within 0.03 Å of the higher symmetry of space group P-62m."]}, "run_times": {"this_property": ["r²SCAN single point (18 atoms, 6×6×6 k-mesh, spin-polarised): 67 s on 8 vCPUs (Intel Xeon).", "NumPy and SciPy, dipolar sum over the spin density: 11 s on 8 vCPUs (Intel Xeon).", "r²SCAN single point with force-theorem magnetic anisotropy, continued from the converged state (18 atoms, 6×6×6 k-mesh, 12×12×12 k-mesh for the non-self-consistent bands, spin-polarised): 18 min on 8 vCPUs (Intel Xeon).", "Together these used 2.5 vCPU-hours."]}}